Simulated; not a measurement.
{"formula": "Na4Al3Ge3O12I", "space_group": "P-43n", "property": "spin–orbit splittings at the band edges", "method": {"name": "r²SCAN with spin–orbit coupling", "program": "dft", "known_error": "In our tests on 11 semiconductors with no atom heavier than tellurium, r²SCAN's split-off energies were typically 5% under the measured ones (in Carrier and Wei, arXiv:cond-mat/0403409), while its gaps are usually too narrow, and its spin splittings have had only one test against measurement (Sakano et al., arXiv:1205.3005)."}, "notes": ["The bands, and so the gap, were made self-consistent with spin–orbit coupling, with no atom moved.", "The remaining notes are on the crystal's structure and ground state.", "The gap in r²SCAN is typically 20 to 30% too narrow, by our tests.", "With spin–orbit coupling a gap in r²SCAN is usually too narrow, so it needn't be nearer the real one than the gap without."], "caution": "The crystal's structure or ground state is in some doubt; see the notes after the results.", "values": {"r²SCAN_gap_without_the_coupling_eV": 4.15, "r²SCAN_gap_with_the_coupling_eV": 3.89, "valence_top_at": "Γ", "conduction_bottom_at": "Γ", "valence_spin_splitting_meV": 0, "conduction_spin_splitting_meV": 0, "conduction_spin_splitting_coefficient_α_eV_Å": "under 0.05"}, "structure": {"cell": {"a": 9.174}, "sites": [["Na", "8e", 0.193, 0.193, 0.193], ["Al", "6c", 0.25, 0.5, 0], ["Ge", "6d", 0.25, 0, 0.5], ["O", "24i", 0.0641, 0.3542, 0.6464], ["I", "2a", 0, 0, 0]], "relaxed_in": "r²SCAN", "starting_structure": "a measured one from the Crystallography Open Database"}, "ground_state": {"method": "r²SCAN", "program": "dft", "energy_above_hull_meV_per_atom": 0, "magnetic_order": "none"}, "notes_on_the_results": {"notes": ["Without the coupling, the valence edge at Γ is a threefold level. With it, the second pair of levels there lies under 1 meV lower than the first, and the third 33 meV lower. The closest fit to one threefold level has a split-off energy of 33 meV. That doesn't count as a value, since without the coupling another level lies only 35 meV beyond it, and may be among those pairs.", "Without the coupling, the conduction edge isn't a threefold level that lies clear of the other bands, so it gets no split-off energy.", "Spins at the valence edge: the band's two branches lie within 1 meV of each other. At Γ the level is fourfold, or nearly, so no one linear coefficient describes it.", "Spins at the conduction edge: the band's two branches lie within 1 meV of each other. Near Γ they have no splitting that is linear in k, or one with a coefficient under 0.05 eV Å.", "The remaining notes are on the crystal's structure and ground state.", "The ground state's band edges weren't searched for again with spin–orbit coupling, so its gap with that may be too wide."]}, "run_times": {"this_property": ["r²SCAN+SOC single point with band energies (46 atoms, 3×3×3 k-mesh, with a search for the band edges over many further k-points): 3.2 min on 16 vCPUs (AMD EPYC)."]}}